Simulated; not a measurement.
{"formula": "C9H6CrO3", "space_group": "P2_1/m", "property": "point defect", "of": {"defect": "O vacancy", "site": ["O", "4f", 0.4275, 0.0631, 0.2759]}, "method": {"name": "HSE06 supercell at one k-point, with the atoms held where r²SCAN+rVV10 left them after a search in PBEsol, and corrected for its size", "program": "VASP 6.6.1, with our DFT code for the band gap and the permittivities, and pydefect 0.10.1 for the correction", "known_error": "Seven anion vacancies' levels were 0.5 eV from measured ones on average."}, "notes": ["Charges from +2 to −2 were calculated, in a supercell of 114 atoms whose images lie 9.4 Å apart. There, at one mean-value k-point, away from Γ, VASP relaxed eleven defect structures with PBEsol, and then, with r²SCAN+rVV10, the best at each charge that the defect held. A relaxation stops, often at its first step in the second functional, once it is predicted to gain under 4 meV more in the first or 8 meV in the second, and that gain is counted. One that runs out of steps may have up to 50 meV left. The size correction (after Kumagai and Oba) uses a static permittivity of 3.6 to 3.9 by axis. Of two sites it is on the one that is lowest at a charge of 0, by 0.00 eV in PBEsol. Its other charges were started only there, and on another site its levels may differ.", "The remaining notes are on the crystal's structure and ground state.", "In a crystal of molecules, the gap in r²SCAN+rVV10 was typically 35 to 45% narrower than by G₀W₀ in our tests."], "caution": "Some of these results are doubtful; see the notes after them.", "structure": {"cell": {"a": 5.878, "b": 10.782, "c": 6.422, "beta": 99.8}, "sites": [["Cr", "2e", 0.1669, 0.25, 0.4828], ["H", "4f", 0.1074, 0.0187, 0.7316], ["H", "4f", 0.2559, 0.6345, 0.3968], ["H", "4f", 0.4698, 0.1351, 0.8642], ["C", "2e", 0.944, 0.25, 0.2491], ["C", "4f", 0.099, 0.6843, 0.3358], ["C", "4f", 0.1053, 0.1192, 0.7369], ["C", "4f", 0.3115, 0.1851, 0.8108], ["C", "4f", 0.3252, 0.1347, 0.3592], ["O", "2e", 0.7957, 0.25, 0.1048], ["O", "4f", 0.4275, 0.0631, 0.2759]], "relaxed_in": "r²SCAN+rVV10", "starting_structure": "a measured one from the Crystallography Open Database"}, "values": {"host_band_gap_eV": 4.17, "stable_charges": [0, -1], "transition_levels": [{"charges": "0/-1", "above_valence_band_eV": 4.02, "below_conduction_band_eV": 0.15}]}, "ground_state": {"method": "r²SCAN+rVV10", "program": "our DFT code", "energy_above_hull_meV_per_atom": 354, "magnetic_order": "none"}, "notes_on_the_results": {"notes": ["VASP then ran HSE06 on four of the defect's structures and on the perfect cell, with the atoms held. Those are the states that were stable in r²SCAN or might become so, and the hybrid hasn't tested any other charge. The valence-band top is the perfect cell's highest level, moved by r²SCAN's step from its k-point to the true top, and the gap of 4.2 eV is HSE06's by our DFT code.", "As the Fermi level rises through the gap, the defect's charge goes from 0 to −1. (0/−1) lies 4.02 eV above the valence-band top and 0.15 eV below the conduction-band bottom. No positive state was found to be stable in the gap (though the crossing (+1/0) lies only 0.09 eV inside the valence band).", "Counting from the valence-band top, the study from r²SCAN+rVV10's energies, in the same gap, has (0/−1) at 3.72 eV.", "At a charge of 0, its nearest C (at first 1.16 Å away) moves by under 0.05 Å on average. At a charge of −1, with one unpaired electron and 49% of the atoms' spin on one Cr, its nearest C (at first 1.16 Å away) moves about 0.2 Å inwards.", "At a charge of +1, HSE06 leaves a force of 1.6 eV/Å, net of any in the perfect cell, on an atom of a localised state that misses being stable by 0.09 eV, so that state might gain up to some tenths of an eV by relaxing.", "In the study in r²SCAN, the last electron at a charge of −1 is bound hardly more deeply, if at all, than one that traps itself in the perfect crystal, which gains 0.48 eV with its self-interaction avoided. So it may belong or pass to the host, and that charge may not be stable. In such a compound of Cr, HSE06's gap may be too wide as well as too narrow, and the levels' depths err with it."]}, "run_times": {"this_property": ["Our DFT code, r²SCAN single point, 2 runs (38 atoms): 7 s (36 k-points) and 11 s (108 k-points) on 16 vCPUs (AMD EPYC).", "Our DFT code, r²SCAN single point with band energies, 3 runs (38 atoms): from 8 s (36 k-points, bands at 38 k-points) to 16 s (36 k-points, bands at 87 k-points) on 16 vCPUs, summing to 35 s.", "Our DFT code, HSE06 single point with band energies (38 atoms, 20 k-points, bands at 2 k-points): 2.6 min on 16 vCPUs (Intel Xeon).", "Our DFT code, r²SCAN DFPT Γ-point phonons, permittivity and Born charges with their ground state (38 atoms, 36 k-points, further k-points of its own for the field's response): 2.1 min on 16 vCPUs (Intel Xeon).", "pydefect, finite-size charge corrections, 15 runs: 2 to 3 s each on 4 vCPUs, summing to 35 s.", "Its runs, timed or not, include those on the perfect crystal, and the semilocal search for the defect's structures."]}}